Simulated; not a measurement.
{"formula": "CaPbBr4", "space_group": "C2/m", "property": "electric field gradients and quadrupole couplings", "method": {"name": "r²SCAN+rVV10", "program": "dft", "known_error": "In our tests on 74 crystals, 83 quadrupole couplings of various elements lay typically 10% from the measured ones, and within 25% four times in five, though small ones can be far off."}, "notes": ["The gradients are for atoms at rest. Vzz is the tensor's principal value of largest size. A coupling is the size of eQVzz/h, for the isotope's tabulated quadrupole moment Q (Stone, IAEA, INDC(NDS)-0833, 2021). A site's number counts its element's sites in the structure's order.", "Spin–orbit coupling is left out, which can move the gradients at and beside Pb. In our tests it moved some heavy elements' by next to nothing, and Bi's in Bi₂Se₃ by over half.", "We haven't compared a gradient at Pb with measurement, so the known error doesn't cover it.", "The remaining notes are on the crystal's structure and ground state.", "Without spin–orbit coupling, the gap in r²SCAN+rVV10 of a halide of Tl or Pb is typically about 10% too narrow.", "With spin–orbit coupling a gap in r²SCAN+rVV10 is usually too narrow, so it needn't be nearer the real one than the gap without."], "values": {"sites": {"Ca": {"Vzz_1e21_V_per_m2": 0.73, "asymmetry": 0.11, "isotope": "43Ca", "quadrupole_coupling_size_MHz": 0.723, "highest_NQR_line_MHz": 0.155}, "Pb": {"Vzz_1e21_V_per_m2": 6.68, "asymmetry": 0.27}, "Br1": {"Vzz_1e21_V_per_m2": -6.29, "asymmetry": 0.23, "Vzz_axis": "at 18° to its shortest bond (to Ca)", "isotope": "79Br", "quadrupole_coupling_size_MHz": 46.9, "highest_NQR_line_MHz": 23.7}, "Br2": {"Vzz_1e21_V_per_m2": 6.02, "asymmetry": 0.76, "Vzz_axis": "towards a neighbouring Pb", "isotope": "79Br", "quadrupole_coupling_size_MHz": 45.0, "highest_NQR_line_MHz": 24.5}}}, "structure": {"cell": {"a": 14.531, "b": 4.293, "c": 7.539, "beta": 120.66}, "sites": [["Ca", "2a", 0, 0, 0], ["Pb", "2d", 0, 0.5, 0.5], ["Br", "4i", 0.1301, 0, 0.8106], ["Br", "4i", 0.3736, 0, 0.7198]], "relaxed_in": "r²SCAN+rVV10", "starting_structure": "a calculated one, made by putting other elements into a structure from the Materials Project or the Crystallography Open Database and relaxing it with the learned potential PET-OMat"}, "ground_state": {"method": "r²SCAN+rVV10", "program": "dft", "energy_above_hull_meV_per_atom": 21, "magnetic_order": "none"}, "notes_on_the_results": {"notes": ["By Löwdin's projections, Br1's p orbital along the axis of Vzz holds 1.86 electrons, and the two across it 1.77 each on average; Br2's p orbital along the axis of Vzz holds 1.76 electrons, and the two across it 1.85 each on average. These counts move charge from anions to cations, so they compare only between sites with like neighbours, and to about 0.03 electron. In our tests an imbalance of under 0.2 electron followed the gradient poorly."]}, "run_times": {"this_property": ["r²SCAN+rVV10 single point with electric field gradients (6 atoms, 200 k-points): 16 s on 4 vCPUs (Intel Xeon).", "r²SCAN+rVV10 single point (6 atoms, 200 k-points): 19 s on 4 vCPUs (Intel Xeon).", "Together these used 2.3 vCPU-minutes."]}}